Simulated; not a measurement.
{"formula": "Ag7PS6", "space_group": "P2_13", "property": "infrared spectrum", "method": {"name": "r²SCAN, from the harmonic vibrations at Γ and the Born charges", "program": "dft", "known_error": "In our tests of r²SCAN on 200 measured infrared and Raman lines of 41 crystals, half of the frequencies were within 1.6% and nine in ten within 7%, soft ones worst, but no intensity was compared with a measurement."}, "notes": ["By symmetry, the optical modes are 14A + 14E, seen in Raman spectra alone; and 41T, seen in both Raman and infrared spectra.", "Only a few kinds of bond are examined in naming a mode's motion, so it may also stretch others.", "The lines are at their harmonic, transverse frequencies. Stability away from Γ wasn't calculated. Intensities are areas, averaged over directions and for a mole of the formula as it's written. A relative one has the largest as 100, and is null where symmetry forbids the line. Only the main shares of the kinetic energy are given.", "The remaining notes are on the crystal's structure and ground state.", "r²SCAN puts Cu's and Ag's filled d levels too high, so such a compound's gap is typically 0.6 to 1.1 eV too narrow, and can close."], "caution": "Some of these results are doubtful; see the notes after them.", "values": {"infrared_active_lines": 41, "strongest_line_cm-1": 505, "its_intensity_km_per_mol": 1131, "total_intensity_km_per_mol": 2806, "highest_polar_longitudinal_frequency_cm-1": 527, "lines": [{"frequency_cm-1": 18, "symmetry": "E", "relative_intensity": null, "raman_active": true, "kinetic_energy": "Ag 98%"}, {"frequency_cm-1": 24, "symmetry": "T", "relative_intensity": 3, "raman_active": true, "kinetic_energy": "Ag 94%"}, {"frequency_cm-1": 28, "symmetry": "T", "relative_intensity": 0, "raman_active": true, "kinetic_energy": "Ag 98%"}, {"frequency_cm-1": 32, "symmetry": "T", "relative_intensity": 0, "raman_active": true, "kinetic_energy": "Ag 94%"}, {"frequency_cm-1": 33, "symmetry": "A", "relative_intensity": null, "raman_active": true, "kinetic_energy": "Ag 92%"}, {"frequency_cm-1": 33, "symmetry": "E", "relative_intensity": null, "raman_active": true, "kinetic_energy": "Ag 92%"}, {"frequency_cm-1": 37, "symmetry": "T", "relative_intensity": 0, "raman_active": true, "kinetic_energy": "Ag 95%"}, {"frequency_cm-1": 39, "symmetry": "T", "relative_intensity": 0, "raman_active": true, "kinetic_energy": "Ag 94%"}, {"frequency_cm-1": 42, "symmetry": "T", "relative_intensity": 0, "raman_active": true, "kinetic_energy": "Ag 88%"}, {"frequency_cm-1": 44, "symmetry": "A", "relative_intensity": null, "raman_active": true, "kinetic_energy": "Ag 88%"}, {"frequency_cm-1": 45, "symmetry": "E", "relative_intensity": null, "raman_active": true, "kinetic_energy": "Ag 87%"}, {"frequency_cm-1": 48, "symmetry": "T", "relative_intensity": 0, "raman_active": true, "kinetic_energy": "Ag 89%"}, {"frequency_cm-1": 51, "symmetry": "A", "relative_intensity": null, "raman_active": true, "kinetic_energy": "Ag 92%"}, {"frequency_cm-1": 53, "symmetry": "T", "relative_intensity": 0, "raman_active": true, "kinetic_energy": "Ag 89%"}, {"frequency_cm-1": 56, "symmetry": "T", "relative_intensity": 0, "raman_active": true, "kinetic_energy": "Ag 93%"}, {"frequency_cm-1": 59, "symmetry": "E", "relative_intensity": null, "raman_active": true, "kinetic_energy": "Ag 93%"}, {"frequency_cm-1": 60, "symmetry": "T", "relative_intensity": 0, "raman_active": true, "kinetic_energy": "Ag 88%"}, {"frequency_cm-1": 65, "symmetry": "T", "relative_intensity": 0, "raman_active": true, "kinetic_energy": "Ag 88%"}, {"frequency_cm-1": 65, "symmetry": "A", "relative_intensity": null, "raman_active": true, "kinetic_energy": "Ag 88%"}, {"frequency_cm-1": 66, "symmetry": "E", "relative_intensity": null, "raman_active": true, "kinetic_energy": "Ag 93%"}, {"frequency_cm-1": 66, "symmetry": "T", "relative_intensity": 3, "raman_active": true, "kinetic_energy": "Ag 90%"}, {"frequency_cm-1": 69, "symmetry": "T", "relative_intensity": 0, "raman_active": true, "kinetic_energy": "Ag 94%"}, {"frequency_cm-1": 69, "symmetry": "E", "relative_intensity": null, "raman_active": true, "kinetic_energy": "Ag 87%"}, {"frequency_cm-1": 71, "symmetry": "T", "relative_intensity": 0, "raman_active": true, "kinetic_energy": "Ag 98%"}, {"frequency_cm-1": 71, "symmetry": "A", "relative_intensity": null, "raman_active": true, "kinetic_energy": "Ag 97%"}, {"frequency_cm-1": 74, "symmetry": "T", "relative_intensity": 0, "raman_active": true, "kinetic_energy": "Ag 95%"}, {"frequency_cm-1": 76, "symmetry": "T", "relative_intensity": 1, "raman_active": true, "kinetic_energy": "Ag 95%"}, {"frequency_cm-1": 80, "symmetry": "E", "relative_intensity": null, "raman_active": true, "kinetic_energy": "Ag 96%"}, {"frequency_cm-1": 82, "symmetry": "T", "relative_intensity": 0, "raman_active": true, "kinetic_energy": "Ag 92%"}, {"frequency_cm-1": 87, "symmetry": "T", "relative_intensity": 0, "raman_active": true, "kinetic_energy": "Ag 94%"}, {"frequency_cm-1": 97, "symmetry": "T", "relative_intensity": 3, "raman_active": true, "kinetic_energy": "Ag 89%"}, {"frequency_cm-1": 100, "symmetry": "A", "relative_intensity": null, "raman_active": true, "kinetic_energy": "Ag 81%, S 17%"}, {"frequency_cm-1": 115, "symmetry": "T", "relative_intensity": 2, "raman_active": true, "kinetic_energy": "Ag 82%, S 16%"}, {"frequency_cm-1": 116, "symmetry": "A", "relative_intensity": null, "raman_active": true, "kinetic_energy": "Ag 91%"}, {"frequency_cm-1": 128, "symmetry": "T", "relative_intensity": 26, "raman_active": true, "kinetic_energy": "S 51%, Ag 32%, P 17%", "motion": "shifts PS₄ groups"}, {"frequency_cm-1": 138, "symmetry": "E", "relative_intensity": null, "raman_active": true, "kinetic_energy": "S 61%, P 23%, Ag 16%", "motion": "shifts PS₄ groups"}, {"frequency_cm-1": 141, "symmetry": "T", "relative_intensity": 2, "raman_active": true, "kinetic_energy": "S 63%, P 24%", "motion": "shifts PS₄ groups"}, {"frequency_cm-1": 162, "symmetry": "A", "relative_intensity": null, "raman_active": true, "kinetic_energy": "S 53%, Ag 25%, P 22%", "motion": "shifts PS₄ groups"}, {"frequency_cm-1": 165, "symmetry": "T", "relative_intensity": 4, "raman_active": true, "kinetic_energy": "S 56%, Ag 23%, P 21%", "motion": "shifts PS₄ groups"}, {"frequency_cm-1": 186, "symmetry": "A", "relative_intensity": null, "raman_active": true, "kinetic_energy": "S 88%", "motion": "turns PS₄ groups"}, {"frequency_cm-1": 188, "symmetry": "T", "relative_intensity": 0, "raman_active": true, "kinetic_energy": "S 92%", "motion": "turns PS₄ groups"}, {"frequency_cm-1": 189, "symmetry": "T", "relative_intensity": 7, "raman_active": true, "kinetic_energy": "S 91%", "motion": "turns PS₄ groups"}, {"frequency_cm-1": 194, "symmetry": "E", "relative_intensity": null, "raman_active": true, "kinetic_energy": "S 88%", "motion": "turns PS₄ groups"}, {"frequency_cm-1": 194, "symmetry": "T", "relative_intensity": 2, "raman_active": true, "kinetic_energy": "S 89%", "motion": "turns PS₄ groups"}, {"frequency_cm-1": 214, "symmetry": "E", "relative_intensity": null, "raman_active": true, "kinetic_energy": "S 89%", "motion": "stretches Ag–S"}, {"frequency_cm-1": 220, "symmetry": "T", "relative_intensity": 8, "raman_active": true, "kinetic_energy": "S 87%", "motion": "stretches Ag–S"}, {"frequency_cm-1": 230, "symmetry": "T", "relative_intensity": 18, "raman_active": true, "kinetic_energy": "S 86%", "motion": "stretches Ag–S"}, {"frequency_cm-1": 236, "symmetry": "T", "relative_intensity": 1, "raman_active": true, "kinetic_energy": "S 89%", "motion": "stretches Ag–S"}, {"frequency_cm-1": 242, "symmetry": "E", "relative_intensity": null, "raman_active": true, "kinetic_energy": "S 89%", "motion": "stretches Ag–S"}, {"frequency_cm-1": 242, "symmetry": "T", "relative_intensity": 1, "raman_active": true, "kinetic_energy": "S 92%", "motion": "stretches Ag–S"}, {"frequency_cm-1": 251, "symmetry": "T", "relative_intensity": 3, "raman_active": true, "kinetic_energy": "S 94%", "motion": "bends PS₄ groups"}, {"frequency_cm-1": 253, "symmetry": "E", "relative_intensity": null, "raman_active": true, "kinetic_energy": "S 95%", "motion": "bends PS₄ groups"}, {"frequency_cm-1": 254, "symmetry": "T", "relative_intensity": 0, "raman_active": true, "kinetic_energy": "S 93%", "motion": "bends PS₄ groups"}, {"frequency_cm-1": 269, "symmetry": "T", "relative_intensity": 0, "raman_active": true, "kinetic_energy": "S 89%", "motion": "stretches Ag–S"}, {"frequency_cm-1": 270, "symmetry": "A", "relative_intensity": null, "raman_active": true, "kinetic_energy": "S 88%", "motion": "stretches Ag–S"}, {"frequency_cm-1": 277, "symmetry": "E", "relative_intensity": null, "raman_active": true, "kinetic_energy": "S 91%", "motion": "bends PS₄ groups"}, {"frequency_cm-1": 278, "symmetry": "T", "relative_intensity": 0, "raman_active": true, "kinetic_energy": "S 88%", "motion": "bends PS₄ groups"}, {"frequency_cm-1": 280, "symmetry": "T", "relative_intensity": 3, "raman_active": true, "kinetic_energy": "S 90%", "motion": "bends PS₄ groups"}, {"frequency_cm-1": 282, "symmetry": "A", "relative_intensity": null, "raman_active": true, "kinetic_energy": "S 89%", "motion": "stretches Ag–S"}, {"frequency_cm-1": 285, "symmetry": "T", "relative_intensity": 0, "raman_active": true, "kinetic_energy": "S 91%", "motion": "stretches Ag–S"}, {"frequency_cm-1": 316, "symmetry": "A", "relative_intensity": null, "raman_active": true, "kinetic_energy": "S 80%, Ag 19%", "motion": "stretches Ag–S"}, {"frequency_cm-1": 318, "symmetry": "T", "relative_intensity": 9, "raman_active": true, "kinetic_energy": "S 80%, Ag 20%", "motion": "stretches Ag–S"}, {"frequency_cm-1": 390, "symmetry": "T", "relative_intensity": 0, "raman_active": true, "kinetic_energy": "S 100%", "motion": "stretches P–S symmetrically"}, {"frequency_cm-1": 399, "symmetry": "A", "relative_intensity": null, "raman_active": true, "kinetic_energy": "S 100%", "motion": "stretches P–S symmetrically"}, {"frequency_cm-1": 487, "symmetry": "A", "relative_intensity": null, "raman_active": true, "kinetic_energy": "P 63%, S 37%", "motion": "stretches P–S antisymmetrically"}, {"frequency_cm-1": 490, "symmetry": "T", "relative_intensity": 36, "raman_active": true, "kinetic_energy": "P 64%, S 36%", "motion": "stretches P–S antisymmetrically"}, {"frequency_cm-1": 501, "symmetry": "E", "relative_intensity": null, "raman_active": true, "kinetic_energy": "P 64%, S 36%", "motion": "stretches P–S antisymmetrically"}, {"frequency_cm-1": 505, "symmetry": "T", "relative_intensity": 100, "raman_active": true, "kinetic_energy": "P 65%, S 35%", "motion": "stretches P–S antisymmetrically"}, {"frequency_cm-1": 526, "symmetry": "T", "relative_intensity": 9, "raman_active": true, "kinetic_energy": "P 62%, S 38%", "motion": "stretches P–S antisymmetrically"}]}, "structure": {"cell": {"a": 10.433}, "sites": [["Ag", "4a", 0.0983, 0.0983, 0.0983], ["Ag", "12b", 0.016, 0.3499, 0.3226], ["Ag", "12b", 0.0265, 0.762, 0.7608], ["P", "4a", 0.4982, 0.4982, 0.4982], ["S", "4a", 0.2317, 0.2317, 0.2317], ["S", "4a", 0.6132, 0.6132, 0.6132], ["S", "4a", 0.9655, 0.9655, 0.9655], ["S", "12b", 0.1065, 0.6219, 0.1153]], "relaxed_in": "r²SCAN", "starting_structure": "a calculated one from the Materials Project"}, "ground_state": {"method": "r²SCAN", "program": "dft", "energy_above_hull_meV_per_atom": 0, "magnetic_order": "none"}, "notes_on_the_results": {"notes": ["The Born charges, as means over directions and each element's atoms, are 1.08 for Ag, 2.77 for P and −1.72 for S. A line's dipole needn't follow from the mean Born charges, since their principal values run from 0.38 to 1.40 for Ag and from −2.77 to −1.00 for S. A flat surface's strongest phonon polariton, at which the permittivity is −1, lies at 514 cm⁻¹.", "The lowest vibration at Γ, at 18 cm⁻¹, is too near zero to tell whether the crystal would distort."]}, "run_times": {"this_property": ["r²SCAN DFPT Γ-point phonons, permittivity and Born charges with their ground state (56 atoms, 3×3×3 k-mesh, further k-points of its own for the field's response): 13 min on 16 vCPUs (AMD EPYC).", "r²SCAN DFPT Γ-point phonons with their ground state (56 atoms, 5×5×5 k-mesh): 32 min on 16 vCPUs (AMD EPYC).", "Together these used 12 vCPU-hours."]}}